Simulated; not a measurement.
{"series": "the dangling bonds of one stack, in a stack of Al₂SiO₅ on GaN(0001)", "what_changes": "its site", "about": "These values are gathered from the members' own records, and the series may have further members that aren't given here. A pair of members is compared in the methods that have both. The methods disagree on it if two put it in opposite orders, each by more than any stated margin, and it's otherwise too close to tell if one is within that margin. Signs are counted likewise. A percentage is null where the mean size is within the margin. Agreement between methods doesn't show that they're right.", "quantities": [{"quantity": "the level 0/−1, in eV over the valence edge of GaN", "methods_and_checks": ["Plane-wave PAW DFT, with waves that fade out about a cutoff of 510 eV and end at 561, the one k-point (¼, ¼, ¼) and 0.01 eV of Gaussian smearing. The meta-GGA r²SCAN and the screened hybrid HSE06 each relaxed all the atoms, at a fixed lattice. Each cell is a periodic stack of 200 to 350 atoms or so, and a charge's images are corrected for in a model of layered dielectrics. Each charge has the lowest form that a search found near that site with the charge kept at the defect. Where a level lies outside the stack's gap, one of its charges is only metastable, and may lie several eV over a form that gives its carrier to the bands. A layer's band edges are calculated apart, in the same functional on a k-mesh, and lined up by the potential at its inner atoms. They are the bulk material's, and lack a thin layer's confinement, though a monolayer's are those of the lone sheet. A crystal's have r²SCAN's shift from spin–orbit coupling, which nothing else has, and a glass's lie in the tails of its bands. Against 10 measured levels of dangling bonds at Si and SiC under SiO₂, HSE06 was 0.58 eV off on average (28% of the gap). That failed our check, as it did no better between like cases than predicting no change. On Si its +1/0 levels were on average 0.31 eV too low (28%), and its 0/−1 levels 0.13 eV too high (12%). On SiC those of a C adatom over a second-layer C, which may not be the measured centre, were 2.01 eV too high (62%). On the hollow site, which was tried afterwards, its +1/0 level was 0.43 eV too low (13%), and its 0/−1 level 0.92 eV too high (28%). Against 46 measured levels of main-group defects in bulk crystals, placed in the middle of such stacks' channels, HSE06 gave a value for 43, and was 0.13 eV off on average (7% of the gap). That missed our marks, but beat predicting no change between like cases. Against 24 measured levels of transition metals placed likewise, HSE06 was 0.18 eV off on average (13% of the gap). That passed our check. Against 9 measured levels in insulators, which are less surely assigned, HSE06 gave a value for 7, and was 0.54 eV off on average (8% of the insulator's calculated gap), mostly too low. That missed our marks, but beat predicting no change between like cases. Against 36 measured valence offsets at insulators, HSE06 was 0.73 eV off on average (36% of their size), mostly too low. That missed our marks, but beat predicting no change between like cases. HSE06's isotropic hyperfine couplings were a median of 22% from 9 measured ones. That missed our marks, but beat predicting no change between like cases."], "members": [{"member": "a dangling bond on Ga, backed by three N, 0.8 Å into the GaN from interface 1, the Ga face, (0001), of GaN under Al₂SiO₅ (at H165)", "HSE06": 3.53, "HISS": 4.13, "TASK": 3.28, "r²SCAN": 2.9}, {"member": "a dangling bond on N, backed by three Ga, 1.2 Å into the GaN from interface 2, the N face, (000-1), of GaN under Al₂SiO₅ (at H166)", "HSE06": 1.37, "HISS": 1.81, "TASK": 0.84, "r²SCAN": 0.84}, {"member": "a dangling bond on N, backed by three Ga, 1.2 Å into the GaN from interface 2, the N face, (000-1), of GaN under Al₂SiO₅ (at H167)", "HSE06": 1.65, "HISS": 2.09, "TASK": 1.12, "r²SCAN": 1.13}], "agreement": {"margin": 0.05, "HISS against HSE06": {"on_each_member's_sign": {"agree": 3, "disagree": 0}, "on_each_pair's_order": {"agree": 3, "disagree": 0}, "mean_difference": 0.493, "mean_absolute_difference_as_percent_of_the_mean_size": 22.6, "mean_absolute_difference_in_changes_between_members_as_percent_of_their_mean_size": 7.4}, "TASK against HSE06": {"on_each_member's_sign": {"agree": 3, "disagree": 0}, "on_each_pair's_order": {"agree": 3, "disagree": 0}, "mean_difference": -0.437, "mean_absolute_difference_as_percent_of_the_mean_size": 20.0, "mean_absolute_difference_in_changes_between_members_as_percent_of_their_mean_size": 13.0}, "r²SCAN against HSE06": {"on_each_member's_sign": {"agree": 3, "disagree": 0}, "on_each_pair's_order": {"agree": 3, "disagree": 0}, "mean_difference": -0.56, "mean_absolute_difference_as_percent_of_the_mean_size": 25.6, "mean_absolute_difference_in_changes_between_members_as_percent_of_their_mean_size": 5.1}}}, {"quantity": "the formation energy of charge 0, in eV, from the site with its H, with atoms exchanged with their elements", "methods_and_checks": ["Plane-wave PAW DFT, with waves that fade out about a cutoff of 510 eV and end at 561, the one k-point (¼, ¼, ¼) and 0.01 eV of Gaussian smearing. The meta-GGA r²SCAN and the screened hybrid HSE06 each relaxed all the atoms, at a fixed lattice. Each cell is a periodic stack of 200 to 350 atoms or so, and a charge's images are corrected for in a model of layered dielectrics. Each charge has the lowest form that a search found near that site with the charge kept at the defect. Where a level lies outside the stack's gap, one of its charges is only metastable, and may lie several eV over a form that gives its carrier to the bands. A layer's band edges are calculated apart, in the same functional on a k-mesh, and lined up by the potential at its inner atoms. They are the bulk material's, and lack a thin layer's confinement, though a monolayer's are those of the lone sheet. A crystal's have r²SCAN's shift from spin–orbit coupling, which nothing else has, and a glass's lie in the tails of its bands. Against 10 measured levels of dangling bonds at Si and SiC under SiO₂, HSE06 was 0.58 eV off on average (28% of the gap). That failed our check, as it did no better between like cases than predicting no change. On Si its +1/0 levels were on average 0.31 eV too low (28%), and its 0/−1 levels 0.13 eV too high (12%). On SiC those of a C adatom over a second-layer C, which may not be the measured centre, were 2.01 eV too high (62%). On the hollow site, which was tried afterwards, its +1/0 level was 0.43 eV too low (13%), and its 0/−1 level 0.92 eV too high (28%). Against 46 measured levels of main-group defects in bulk crystals, placed in the middle of such stacks' channels, HSE06 gave a value for 43, and was 0.13 eV off on average (7% of the gap). That missed our marks, but beat predicting no change between like cases. Against 24 measured levels of transition metals placed likewise, HSE06 was 0.18 eV off on average (13% of the gap). That passed our check. Against 9 measured levels in insulators, which are less surely assigned, HSE06 gave a value for 7, and was 0.54 eV off on average (8% of the insulator's calculated gap), mostly too low. That missed our marks, but beat predicting no change between like cases. Against 36 measured valence offsets at insulators, HSE06 was 0.73 eV off on average (36% of their size), mostly too low. That missed our marks, but beat predicting no change between like cases. HSE06's isotropic hyperfine couplings were a median of 22% from 9 measured ones. That missed our marks, but beat predicting no change between like cases."], "members": [{"member": "a dangling bond on Ga, backed by three N, 0.8 Å into the GaN from interface 1, the Ga face, (0001), of GaN under Al₂SiO₅ (at H165)", "HSE06": 0.85, "HISS": 0.99, "r²SCAN": 0.82}, {"member": "a dangling bond on N, backed by three Ga, 1.2 Å into the GaN from interface 2, the N face, (000-1), of GaN under Al₂SiO₅ (at H166)", "HSE06": 2.6, "HISS": 2.61, "r²SCAN": 2.47}, {"member": "a dangling bond on N, backed by three Ga, 1.2 Å into the GaN from interface 2, the N face, (000-1), of GaN under Al₂SiO₅ (at H167)", "HSE06": 2.59, "HISS": 2.62, "r²SCAN": 2.46}], "agreement": {"margin": 0.05, "all methods": {"on_each_member's_sign": {"agree": 3, "disagree": 0}, "on_each_pair's_order": {"agree": 2, "disagree": 0, "too_close_to_tell": 1}}, "HISS against HSE06": {"on_each_member's_sign": {"agree": 3, "disagree": 0}, "on_each_pair's_order": {"agree": 2, "disagree": 0, "too_close_to_tell": 1}, "mean_difference": 0.06, "mean_absolute_difference_as_percent_of_the_mean_size": 3.0, "mean_absolute_difference_in_changes_between_members_as_percent_of_their_mean_size": 7.4}, "r²SCAN against HSE06": {"on_each_member's_sign": {"agree": 3, "disagree": 0}, "on_each_pair's_order": {"agree": 2, "disagree": 0, "too_close_to_tell": 1}, "mean_difference": -0.0967, "mean_absolute_difference_as_percent_of_the_mean_size": 4.8, "mean_absolute_difference_in_changes_between_members_as_percent_of_their_mean_size": 5.7}}}, {"quantity": "the formation energy of charge −1, in eV, from the site with its H, with atoms exchanged with their elements and the Fermi level at the valence edge of GaN", "methods_and_checks": ["Plane-wave PAW DFT, with waves that fade out about a cutoff of 510 eV and end at 561, the one k-point (¼, ¼, ¼) and 0.01 eV of Gaussian smearing. The meta-GGA r²SCAN and the screened hybrid HSE06 each relaxed all the atoms, at a fixed lattice. Each cell is a periodic stack of 200 to 350 atoms or so, and a charge's images are corrected for in a model of layered dielectrics. Each charge has the lowest form that a search found near that site with the charge kept at the defect. Where a level lies outside the stack's gap, one of its charges is only metastable, and may lie several eV over a form that gives its carrier to the bands. A layer's band edges are calculated apart, in the same functional on a k-mesh, and lined up by the potential at its inner atoms. They are the bulk material's, and lack a thin layer's confinement, though a monolayer's are those of the lone sheet. A crystal's have r²SCAN's shift from spin–orbit coupling, which nothing else has, and a glass's lie in the tails of its bands. Against 10 measured levels of dangling bonds at Si and SiC under SiO₂, HSE06 was 0.58 eV off on average (28% of the gap). That failed our check, as it did no better between like cases than predicting no change. On Si its +1/0 levels were on average 0.31 eV too low (28%), and its 0/−1 levels 0.13 eV too high (12%). On SiC those of a C adatom over a second-layer C, which may not be the measured centre, were 2.01 eV too high (62%). On the hollow site, which was tried afterwards, its +1/0 level was 0.43 eV too low (13%), and its 0/−1 level 0.92 eV too high (28%). Against 46 measured levels of main-group defects in bulk crystals, placed in the middle of such stacks' channels, HSE06 gave a value for 43, and was 0.13 eV off on average (7% of the gap). That missed our marks, but beat predicting no change between like cases. Against 24 measured levels of transition metals placed likewise, HSE06 was 0.18 eV off on average (13% of the gap). That passed our check. Against 9 measured levels in insulators, which are less surely assigned, HSE06 gave a value for 7, and was 0.54 eV off on average (8% of the insulator's calculated gap), mostly too low. That missed our marks, but beat predicting no change between like cases. Against 36 measured valence offsets at insulators, HSE06 was 0.73 eV off on average (36% of their size), mostly too low. That missed our marks, but beat predicting no change between like cases. HSE06's isotropic hyperfine couplings were a median of 22% from 9 measured ones. That missed our marks, but beat predicting no change between like cases."], "members": [{"member": "a dangling bond on Ga, backed by three N, 0.8 Å into the GaN from interface 1, the Ga face, (0001), of GaN under Al₂SiO₅ (at H165)", "HSE06": 4.38, "HISS": 5.11, "r²SCAN": 3.73}, {"member": "a dangling bond on N, backed by three Ga, 1.2 Å into the GaN from interface 2, the N face, (000-1), of GaN under Al₂SiO₅ (at H166)", "HSE06": 3.97, "HISS": 4.43, "r²SCAN": 3.31}, {"member": "a dangling bond on N, backed by three Ga, 1.2 Å into the GaN from interface 2, the N face, (000-1), of GaN under Al₂SiO₅ (at H167)", "HSE06": 4.24, "HISS": 4.72, "r²SCAN": 3.59}], "agreement": {"margin": 0.05, "all methods": {"on_each_member's_sign": {"agree": 3, "disagree": 0}, "on_each_pair's_order": {"agree": 3, "disagree": 0}}, "HISS against HSE06": {"on_each_member's_sign": {"agree": 3, "disagree": 0}, "on_each_pair's_order": {"agree": 3, "disagree": 0}, "mean_difference": 0.557, "mean_absolute_difference_as_percent_of_the_mean_size": 13.3, "mean_absolute_difference_in_changes_between_members_as_percent_of_their_mean_size": 65.9}, "r²SCAN against HSE06": {"on_each_member's_sign": {"agree": 3, "disagree": 0}, "on_each_pair's_order": {"agree": 3, "disagree": 0}, "mean_difference": -0.653, "mean_absolute_difference_as_percent_of_the_mean_size": 15.6, "mean_absolute_difference_in_changes_between_members_as_percent_of_their_mean_size": 2.4}}}]}